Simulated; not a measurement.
{"formula": "Sr2YUO6", "space_group": "P2_1/c", "property": "electric field gradients and quadrupole couplings", "method": {"name": "r²SCAN+U (U = 1 eV on uranium)", "program": "dft", "known_error": "In our tests on 74 crystals, none a known magnet or with a U, 83 quadrupole couplings lay typically 10% from the measured ones, but small ones can be far off, and in four salts with nearly degenerate d orbitals Fe's Mössbauer splittings were mostly 1.6 to 3 times too large."}, "notes": ["The gradients are for atoms at rest. Vzz is the tensor's principal value of largest size. A coupling is the size of eQVzz/h, for the isotope's tabulated quadrupole moment Q (Stone, IAEA, INDC(NDS)-0833, 2021). A site's number counts its element's sites in the structure's order.", "Spin–orbit coupling is left out, which can move the gradients at and beside U. In our tests it moved some heavy elements' by next to nothing, and Bi's in Bi₂Se₃ by over half.", "The gradients are those of the magnetic state, whose order, uneven filling of the orbitals or slight distortion can give a site a gradient or an asymmetry that the structure's symmetry forbids. Where it makes a site's atoms differ, the largest is given. An NQR line leaves out the hyperfine field of that order, which would split it.", "The remaining notes are on the crystal's structure and ground state.", "The ground state's moments on uranium are the spins alone, without the orbital moments that spin–orbit coupling brings. The real moments on uranium, and their order, may be quite different, or they may vanish.", "In our tests on UO₂, CeO₂ and CeF₃, the gap in r²SCAN+U was about 1 to 3 eV too narrow (against the measured gaps in Chen and Kaltsoyannis, J. Phys. Chem. C 126, 11426, 2022; Lukens et al., Chemical Science, 2023; and Itoh et al., Journal of Luminescence, 2009).", "With spin–orbit coupling a gap in r²SCAN+U is usually too narrow, so it needn't be nearer the real one than the gap without.", "r²SCAN+U can choose the wrong magnetic order, or give one to a crystal that really has none."], "caution": "Some of these results are doubtful; see the notes after them.", "values": {"sites": {"Sr": {"Vzz_1e21_V_per_m2": -5.38, "asymmetry": 0.21, "isotope": "87Sr", "quadrupole_coupling_size_MHz": 39.7, "highest_NQR_line_MHz": 6.6}, "Y": {"Vzz_1e21_V_per_m2": 2.11, "asymmetry": 0.31}, "U": {"Vzz_1e21_V_per_m2": null}, "O1": {"Vzz_1e21_V_per_m2": -0.46, "asymmetry": 0.9, "Vzz_axis": "at 51° to its shortest bond (to U)", "isotope": "17O", "quadrupole_coupling_size_MHz": 0.283, "highest_NQR_line_MHz": 0.076}, "O2": {"Vzz_1e21_V_per_m2": 1.23, "asymmetry": 0.47, "Vzz_axis": "at 86° to its shortest bond (to U)", "isotope": "17O", "quadrupole_coupling_size_MHz": 0.76, "highest_NQR_line_MHz": 0.219}, "O3": {"Vzz_1e21_V_per_m2": 1.23, "asymmetry": 0.42, "Vzz_axis": "at 87° to its shortest bond (to U)", "isotope": "17O", "quadrupole_coupling_size_MHz": 0.764, "highest_NQR_line_MHz": 0.222}}}, "structure": {"cell": {"a": 5.951, "b": 6.084, "c": 10.366, "beta": 125.07}, "sites": [["Sr", "4e", 0.2609, 0.0444, 0.7493], ["Y", "2a", 0, 0, 0], ["U", "2d", 0.5, 0, 0.5], ["O", "4e", 0.1564, 0.038, 0.2564], ["O", "4e", 0.2606, 0.6978, 0.0511], ["O", "4e", 0.3589, 0.2106, 0.0557]], "relaxed_in": "r²SCAN+U (U = 1 eV on uranium)", "starting_structure": "a calculated one from the Alexandria database"}, "ground_state": {"method": "r²SCAN+U", "program": "dft", "energy_above_hull_meV_per_atom": 0, "magnetic_order": "ferromagnetic", "kind_of_order_is_decided_in_this_method": false}, "notes_on_the_results": {"notes": ["In 10²¹ V/m², Vzz comes out as +10.8 (asymmetry 0.19) at U. That isn't given as a value, since the f shell may be partly filled, and this calculation can't be relied on for which of its orbitals are filled.", "By Löwdin's projections, O1's p orbital along the axis of Vzz holds 1.63 electrons, and the two across it 1.64 each on average; O2's p orbital along the axis of Vzz holds 1.64 electrons, and the two across it 1.63 each on average; O3's p orbital along the axis of Vzz holds 1.64 electrons, and the two across it 1.63 each on average. These counts move charge from anions to cations, so they compare only between sites with like neighbours, and to about 0.03 electron. In our tests an imbalance of under 0.2 electron followed the gradient poorly.", "Where the asymmetry is near 1, Vzz's sign and axis say little.", "The remaining notes are on the crystal's structure and ground state.", "The magnetic order is undecided, since the lowest states are too close to rank with confidence.", "The gap depends on the order: in r²SCAN+U and on the same k-points, another state, with opposed spins and no net moment, has a gap that is 0.12 eV wider.", "The electrons with a U may settle in several states, and this is the lowest that a search found in this cell."]}, "run_times": {"this_property": ["r²SCAN+U single point with electric field gradients (20 atoms, 144 k-points, spin-polarised): 58 s on 16 vCPUs (Intel Xeon).", "r²SCAN+U single point (20 atoms, 144 k-points, spin-polarised): 74 s on 16 vCPUs (Intel Xeon).", "Together these used 35 vCPU-minutes."]}}